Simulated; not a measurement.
{"material": "amorphous SiO₂/largely crystalline HfO₂ with an oxide layer of 75% Ba and 25% Mg", "family": "dipole layers between amorphous silica and largely crystalline hafnia", "design": {"dopant": "Ba", "codopant": "Mg", "share": 25}, "added_cations_1e14_per_cm2": {"Ba": 5.44, "Mg": 1.81}, "method": "Learned potentials made this structure. NEP89 quenched the two films, and PET-MAD relaxed them, and then, with every mass set to 25 u, melted the middle of the stack at 5000 K, held it at 3200 K for 4.5 ps, cooled it to 1400 K in 9 ps and then to 100 K, and relaxed it. r²SCAN at 500 eV (PAW, Γ point, dipole correction) then relaxed it for up to 12 steps, towards 0.12 eV/Å. Atoms tagged 0 stayed where the potentials put them, and those tagged 2 moved as one body. The undoped stacks' and crystalline oxides' values were calculated beforehand in the DFT code, with the same PAW files. A threshold shift is the vacuum step of a blank, which is the same stack with a layer of HfO₂, less this stack's.", "check_against_measurements": "This method missed its check: for six elements, differences between mean shifts were 0.32 V off, where 0.25 was allowed and predicting no change gives 0.44. That supports a large change's direction, and not its size. The other quantities are unchecked. No measured shift was compared for Ba.", "limits": "There is no silicon channel, gate metal or fixed charge, and the layer was put at the interface by hand. The potentials have no explicit long-range electrostatics. PET-MAD's energies favour large dipoles more than r²SCAN's do, so it probably exaggerates differences between layers. The slab's free faces can set its gap. The melt's height is fixed by an assumed volume for each oxide, which the added thickness mostly repeats.", "note": "This is one small glass. Its step scatters from glass to glass by 0.6 to 1.2 V, depending on the layer, so only the mean of many is a prediction. A state's shares are as the DFT code divides it among the atoms, and another division would give other shares.", "zero_of_the_shifts": "The blank only adds HfO₂ to HfO₂, which should shift nothing, yet its vacuum step lies 0.26 ± 0.05 V from that of the stack with no layer, for an unknown cause. So the zero of these shifts is unsure by about that much, and those from the blank were mostly more negative than the measured ones.", "threshold_shift_of_all_cells_V": {"mean": -1.314, "standard_error": 0.082, "cells": 126, "mean_from_the_stack_with_no_layer": -1.048}, "r2SCAN": {"vacuum_step_hafnia_less_silica_eV": 0.065, "slab_gap_eV": 3.653, "highest_filled_state_shares": {"Si": 0.0, "O": 0.94, "Hf": 0.04, "Mg": 0.0, "Ba": 0.01}, "lowest_empty_state_shares": {"Si": 0.18, "O": 0.69, "Hf": 0.01, "Mg": 0.01, "Ba": 0.12}, "threshold_shift_V": -1.67, "largest_force_left_eV_per_angstrom": 0.229, "dopants": {"Ba": {"effective_coordination_number": 5.43, "oxygen_bond_angstrom": 2.676, "share_of_its_oxygens_on_Si": 0.73, "share_of_its_oxygens_on_Hf": 0.37}, "Mg": {"effective_coordination_number": 4.47, "oxygen_bond_angstrom": 2.039, "share_of_its_oxygens_on_Si": 0.5, "share_of_its_oxygens_on_Hf": 0.7}}, "Si_O_Si_bridges": 42, "oxygens_on_one_Si": 12, "O_O_bonds": 0}, "structure_from_the_learned_potentials": {"cell_angstrom": [10.5, 10.5, 30.0], "elements": "Si Si O O Si O O Si O Si Si Si O O O O Si Si O O O O Si O O O O O Si O Si O O O O O Si O Si O Si O O O O O O O O O Si O Si Si Si Si O Si O O O O O Si Si O O O O O O Si O Hf O Hf O O O O O O O O O Hf O Hf Hf O O O O O O Hf Hf O Hf Hf O O O O O O Hf Hf O Hf Hf Hf O O Hf O Hf O O Hf O Hf O O Hf Hf O Hf O O O O O O Hf O O O O Hf O Hf O O Mg Ba O Ba Mg O O O Ba Ba O O O O Ba Ba", "tags": "0110000100011010001011010101101001010110101110000001011100011110110101012221211111212112122112121111211222211121222122222222121122211122112211111111111111111111", "positions_angstrom": [[4.136, 7.156, 6.661], [5.284, 9.592, 14.333], [8.053, 3.235, 11.788], [8.192, 3.64, 8.979], [0.783, 10.255, 6.313], [3.46, 0.611, 9.345], [5.888, 6.121, 8.88], [2.655, 6.494, 11.183], [10.328, 5.417, 8.258], [1.398, 2.364, 6.807], [1.23, 7.497, 6.232], [7.696, 8.861, 12.679], [8.023, 7.82, 13.971], [1.045, 3.868, 6.383], [1.451, 6.424, 10.111], [9.166, 0.664, 9.178], [3.33, 0.616, 7.738], [4.938, 7.411, 9.276], [6.151, 9.283, 12.951], [4.761, 0.127, 7.198], [6.039, 3.883, 13.2], [7.597, 7.696, 11.461], [5.347, 4.935, 7.858], [3.04, 10.138, 11.713], [4.253, 4.158, 8.767], [5.084, 0.657, 14.575], [7.31, 9.97, 7.414], [9.905, 6.911, 12.459], [8.984, 6.926, 11.122], [4.71, 5.647, 6.542], [8.856, 3.806, 10.47], [0.608, 2.029, 8.188], [0.932, 1.259, 5.678], [1.005, 0.682, 10.447], [3.703, 7.352, 8.22], [2.909, 4.983, 11.817], [5.804, 9.42, 7.482], [2.872, 2.31, 11.437], [3.453, 4.125, 15.352], [8.168, 1.87, 7.033], [10.462, 1.543, 9.565], [9.794, 10.191, 6.909], [7.876, 2.693, 14.538], [3.854, 8.853, 13.895], [2.303, 7.594, 12.334], [0.265, 6.257, 5.789], [1.03, 7.616, 7.862], [5.348, 8.243, 6.414], [2.071, 10.156, 7.331], [5.714, 8.797, 8.986], [7.937, 3.423, 7.406], [10.161, 2.884, 10.397], [8.584, 0.428, 7.656], [2.59, 0.834, 10.742], [2.274, 3.566, 12.521], [9.184, 6.62, 13.913], [6.418, 3.913, 7.229], [10.377, 4.962, 6.696], [2.784, 7.264, 5.804], [4.172, 7.044, 10.695], [10.057, 6.731, 15.205], [8.841, 5.383, 10.692], [3.16, 3.334, 13.884], [0.256, 6.779, 9.027], [2.565, 9.128, 12.912], [8.711, 10.012, 12.471], [2.973, 2.084, 7.108], [9.635, 7.616, 9.803], [0.846, 8.879, 5.462], [0.749, 3.453, 12.774], [8.918, 4.305, 6.451], [7.654, 3.774, 13.337], [3.477, 0.309, 24.474], [10.097, 7.307, 23.01], [5.963, 2.057, 22.71], [8.651, 2.001, 16.996], [5.96, 5.556, 22.718], [7.504, 2.942, 18.582], [4.544, 9.195, 18.741], [10.003, 3.474, 17.017], [7.097, 5.815, 19.306], [2.031, 7.221, 20.544], [0.711, 9.055, 22.718], [7.373, 0.48, 20.46], [0.709, 5.558, 22.724], [3.324, 5.586, 20.385], [9.845, 3.701, 20.866], [2.184, 2.058, 24.102], [5.937, 0.153, 19.059], [8.725, 3.806, 24.479], [8.686, 2.062, 22.515], [6.924, 0.632, 17.404], [9.575, 1.454, 18.731], [3.439, 2.064, 22.518], [7.258, 3.787, 20.884], [10.096, 3.807, 23.007], [3.225, 2.096, 20.261], [9.512, 0.547, 16.06], [1.034, 4.211, 17.993], [0.684, 0.264, 19.237], [5.961, 9.056, 22.715], [2.109, 0.34, 20.67], [2.172, 4.006, 19.817], [3.437, 9.055, 22.522], [3.475, 3.806, 24.477], [8.683, 5.556, 22.522], [2.183, 5.556, 24.107], [3.303, 9.098, 20.34], [1.827, 9.104, 18.742], [0.609, 7.343, 19.18], [2.182, 9.055, 24.106], [8.555, 9.213, 20.415], [8.725, 0.31, 24.469], [8.724, 7.307, 24.48], [7.432, 9.055, 24.103], [10.07, 5.559, 18.97], [10.1, 0.307, 23.002], [6.284, 3.806, 24.528], [3.434, 5.556, 22.52], [7.434, 2.058, 24.099], [3.474, 7.306, 24.475], [4.849, 0.308, 23.004], [6.286, 0.309, 24.528], [1.034, 3.805, 24.534], [8.692, 5.373, 20.416], [7.432, 5.556, 24.105], [4.751, 3.319, 15.904], [8.522, 2.192, 20.355], [1.036, 0.308, 24.528], [1.034, 7.309, 24.538], [6.284, 7.307, 24.531], [9.911, 0.284, 20.897], [9.838, 9.022, 18.847], [1.866, 1.801, 18.606], [4.846, 3.806, 23.003], [8.686, 9.053, 22.52], [4.53, 3.822, 20.88], [4.592, 7.381, 20.865], [0.712, 2.059, 22.715], [4.846, 7.305, 23.004], [4.6, 0.273, 20.84], [5.981, 4.027, 19.345], [9.57, 7.322, 20.823], [4.764, 2.046, 18.924], [5.705, 7.286, 19.204], [10.194, 1.147, 13.62], [7.053, 8.748, 19.217], [5.25, 3.176, 10.646], [5.832, 2.417, 14.61], [3.613, 5.682, 15.045], [2.263, 3.788, 16.425], [1.42, 9.661, 13.848], [8.18, 8.915, 16.53], [5.481, 6.491, 13.637], [1.655, 6.205, 17.876], [4.599, 5.554, 18.877], [8.268, 5.25, 13.668], [5.798, 8.675, 15.522], [3.424, 1.188, 16.602], [1.936, 7.453, 15.632]]}, "structure_after_r2SCAN": {"cell_angstrom": [10.5, 10.5, 30.0], "elements": "Si Si O O Si O O Si O Si Si Si O O O O Si Si O O O O Si O O O O O Si O Si O O O O O Si O Si O Si O O O O O O O O O Si O Si Si Si Si O Si O O O O O Si Si O O O O O O Si O Hf O Hf O O O O O O O O O Hf O Hf Hf O O O O O O Hf Hf O Hf Hf O O O O O O Hf Hf O Hf Hf Hf O O Hf O Hf O O Hf O Hf O O Hf Hf O Hf O O O O O O Hf O O O O Hf O Hf O O Mg Ba O Ba Mg O O O Ba Ba O O O O Ba Ba", "tags": "0110000100011010001011010101101001010110101110000001011100011110110101012221211111212112122112121111211222211121222122222222121122211122112211111111111111111111", "positions_angstrom": [[4.136, 7.156, 6.661], [4.975, 9.678, 14.088], [7.987, 3.288, 11.74], [8.192, 3.64, 8.979], [0.783, 10.255, 6.313], [3.46, 0.611, 9.345], [5.888, 6.121, 8.88], [2.638, 6.419, 11.159], [10.328, 5.417, 8.258], [1.398, 2.364, 6.807], [1.23, 7.497, 6.232], [7.311, 8.858, 12.398], [7.696, 7.837, 13.682], [1.045, 3.868, 6.383], [1.427, 6.381, 10.099], [9.166, 0.664, 9.178], [3.33, 0.616, 7.738], [4.938, 7.411, 9.276], [5.732, 9.193, 12.661], [4.761, 0.127, 7.198], [5.859, 4.018, 12.956], [7.404, 7.676, 11.196], [5.347, 4.935, 7.858], [2.921, 9.97, 11.562], [4.253, 4.158, 8.767], [4.851, 0.765, 14.204], [7.31, 9.97, 7.414], [9.722, 7.03, 12.376], [8.865, 6.987, 11.008], [4.71, 5.647, 6.542], [8.836, 3.846, 10.457], [0.608, 2.029, 8.188], [0.932, 1.259, 5.678], [0.99, 0.725, 10.442], [3.703, 7.352, 8.22], [2.898, 4.911, 11.783], [5.804, 9.42, 7.482], [2.978, 2.21, 11.48], [3.29, 4.285, 15.392], [8.168, 1.87, 7.033], [10.447, 1.572, 9.561], [9.794, 10.191, 6.909], [7.505, 2.724, 14.384], [3.448, 9.055, 13.918], [2.256, 7.482, 12.332], [0.265, 6.257, 5.789], [1.03, 7.616, 7.862], [5.348, 8.243, 6.414], [2.071, 10.156, 7.331], [5.714, 8.797, 8.986], [7.937, 3.423, 7.406], [10.13, 2.899, 10.415], [8.584, 0.428, 7.656], [2.579, 0.791, 10.733], [2.372, 3.48, 12.53], [8.947, 6.727, 13.796], [6.418, 3.913, 7.229], [10.377, 4.962, 6.696], [2.784, 7.264, 5.804], [4.138, 7.015, 10.673], [9.746, 6.956, 15.122], [8.849, 5.42, 10.63], [3.295, 3.344, 13.908], [0.256, 6.779, 9.027], [2.29, 9.076, 12.778], [8.207, 10.102, 12.188], [2.973, 2.084, 7.108], [9.619, 7.655, 9.734], [0.846, 8.879, 5.462], [0.87, 3.26, 12.821], [8.918, 4.305, 6.451], [7.446, 3.862, 13.23], [2.751, 0.242, 23.768], [9.371, 7.239, 22.304], [5.237, 1.99, 22.004], [8.175, 2.019, 16.396], [5.235, 5.489, 22.012], [6.982, 3.004, 17.832], [3.82, 9.146, 17.97], [9.605, 3.412, 16.291], [6.422, 5.754, 18.494], [1.296, 7.244, 20.064], [-0.014, 8.988, 22.012], [6.675, 0.435, 19.746], [-0.016, 5.49, 22.018], [2.582, 5.546, 19.607], [9.125, 3.66, 20.173], [1.458, 1.99, 23.396], [5.277, 0.067, 18.326], [8.0, 3.738, 23.773], [7.96, 1.995, 21.809], [6.462, 0.612, 16.822], [9.047, 1.576, 18.18], [2.713, 1.997, 21.812], [6.511, 3.734, 20.095], [9.371, 3.74, 22.301], [2.594, 2.017, 19.605], [9.237, 0.51, 15.672], [0.438, 4.035, 17.568], [-0.001, 0.205, 18.573], [5.236, 8.989, 22.009], [1.428, 0.254, 19.963], [1.458, 3.819, 19.393], [2.712, 8.988, 21.816], [2.749, 3.739, 23.771], [7.958, 5.489, 21.816], [1.457, 5.488, 23.401], [2.627, 9.022, 19.649], [1.14, 8.957, 18.045], [-0.09, 7.258, 18.696], [1.457, 8.988, 23.4], [7.83, 9.183, 19.777], [8.0, 0.242, 23.763], [7.998, 7.239, 23.774], [6.706, 8.988, 23.397], [9.434, 5.476, 18.291], [9.374, 0.24, 22.296], [5.558, 3.738, 23.822], [2.708, 5.489, 21.814], [6.708, 1.99, 23.393], [2.748, 7.239, 23.769], [4.124, 0.24, 22.298], [5.561, 0.241, 23.822], [0.308, 3.738, 23.828], [7.947, 5.286, 19.682], [6.706, 5.488, 23.399], [4.665, 3.633, 15.995], [7.795, 2.171, 19.688], [0.311, 0.24, 23.822], [0.308, 7.242, 23.832], [5.558, 7.24, 23.825], [9.208, 0.214, 20.214], [9.192, 8.983, 18.299], [1.225, 1.762, 17.927], [4.12, 3.739, 22.297], [7.96, 8.986, 21.814], [3.869, 3.766, 20.097], [3.884, 7.309, 20.112], [-0.014, 1.991, 22.009], [4.121, 7.237, 22.298], [3.929, 0.168, 20.133], [5.264, 3.958, 18.454], [8.828, 7.232, 20.136], [4.102, 1.902, 18.196], [5.037, 7.209, 18.467], [9.856, 1.13, 13.277], [6.359, 8.681, 18.558], [5.327, 2.969, 10.518], [5.385, 2.603, 14.431], [3.312, 5.817, 14.975], [1.982, 3.781, 16.186], [1.02, 9.65, 13.488], [7.829, 8.923, 16.124], [5.186, 6.541, 13.559], [1.291, 5.982, 17.782], [3.917, 5.504, 18.123], [8.131, 5.287, 13.592], [5.507, 8.702, 15.215], [2.644, 1.208, 15.916], [1.723, 7.623, 15.697]]}, "run_times": ["melt and quench of 2 cells with the learned potential PET-MAD, 64 runs (160 atoms): 1,938 to 5,224 s each on 4 vCPUs (AMD EPYC, Intel Xeon).", "r²SCAN relaxation, 127 runs (160 atoms): 118 to 1,087 s each on 16 vCPUs (AMD EPYC, Intel Xeon).", "HSE06 single point, 4 runs (160 atoms): 480 to 941 s each on 16 vCPUs (AMD EPYC, Intel Xeon)."]}